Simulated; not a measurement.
{"formula": "MgGeP2", "space_group": "I-42d", "property": "point defect", "of": {"defect": "Ge on Mg's site"}, "method": {"name": "r²SCAN supercell at one k-point, searched from several starting structures in PBEsol, corrected for its size, and set against HSE06's band edges", "program": "VASP 6.6.1, with our DFT code for the band edges and the permittivity, and pydefect 0.10.1 for the correction", "known_error": "This sort of defect wasn't checked systematically, but donors' levels deeper than 0.1 eV were 0.4 eV from measured ones on average, and anion vacancies' 0.6 eV; formation energies were 0.5 eV off for Schottky and Frenkel pairs, nearly all in halides, and a like calculation of neutral oxygen vacancies was 0.8 eV off."}, "notes": ["Charges from +2 to −2 were calculated, in a supercell of 48 atoms whose images lie 10.5 Å apart. There, at one mean-value k-point, away from Γ, VASP relaxed 17 defect structures with PBEsol, and then, with r²SCAN, the best at each charge that the defect held. A relaxation stops, often at its first step in the second functional, once it is predicted to gain under 4 meV more in the first or 8 meV in the second, and that gain is counted. One that runs out of steps may have up to 50 meV left. The size correction (after Kumagai and Oba) uses a static permittivity of 10.4 to 11.0 by axis.", "The remaining notes are on the crystal's structure and ground state.", "The gap in r²SCAN is typically 20 to 30% too narrow, by our tests."], "caution": "Some of these results are doubtful; see the notes after them.", "structure": {"cell": {"a": 5.765, "c": 10.616}, "sites": [["Mg", "4a", 0, 0, 0], ["Ge", "4b", 0, 0, 0.5], ["P", "8d", 0.2804, 0.25, 0.125]], "relaxed_in": "r²SCAN", "starting_structure": "a calculated one from the Materials Project"}, "values": {"host_band_gap_eV": 2.11, "stable_charges": [2, 1, 0], "transition_levels": [{"charges": "+2/+1", "above_valence_band_eV": 1.03, "below_conduction_band_eV": 1.08}, {"charges": "+1/0", "above_valence_band_eV": 1.31, "below_conduction_band_eV": 0.8}], "formation_energy_with_fermi_level_at_valence_band_top_eV": {"+2": -0.76, "+1": 0.27, "0": 1.58, "-1": 3.88, "-2": 6.11}, "formation_energy_with_fermi_level_in_mid_gap_eV": 1.32, "growth_for_these_energies": {"favours_the_defect": "most", "chemical_potentials_from_elements_at_0_K_eV": {"Ge": 0.0, "Mg": -1.25}, "in_equilibrium_with": ["elemental Ge", "solid Mg₃P₂ from the Materials Project", "solid MgP₄ from the Materials Project"]}, "unpaired_electrons": {"+2": 0, "+1": 1, "0": 0}, "capture_of_a_carrier": {"charge_before": 2, "captures": "electron", "zero_phonon_line_eV": 1.08, "relaxation_energy_eV": 0.28, "mean_phonon_energy_meV": 28, "huang_rhys_factor": 10.0, "classical_barrier_to_nonradiative_capture_eV": 0.58, "emission_peak_if_radiative_eV": 0.8, "emission_width_at_300_K_eV": 0.29}}, "ground_state": {"method": "r²SCAN", "program": "our DFT code", "energy_above_hull_meV_per_atom": 4, "magnetic_order": "none"}, "notes_on_the_results": {"notes": ["Aligned by the mean electrostatic potential, HSE06's valence-band top lies 0.28 eV below r²SCAN's, and its conduction-band bottom 0.09 eV above r²SCAN's, whose gap is 1.74 eV with the supercell's settings. Unless it is said below, a deep level stays put while those edges move, so its depth changes by that edge's shift.", "No negative state was found to be stable in the gap (though the crossing (0/−1) lies only 0.19 eV inside the conduction band).", "At a charge of +2, it has 4 P at 2.42 Å, where Mg had 4 P at 2.54 Å. At a charge of +1, with one unpaired electron and 61% of the atoms' spin on one Ge and two P, it has 4 P at 2.47 Å, where Mg had 4 P at 2.54 Å. At a charge of 0, it has 4 P at 2.47 to 2.52 Å, where Mg had 4 P at 2.54 Å, and lies 0.3 Å off the site.", "At a charge of −2 it or the atoms near it can rearrange, but the best such structure that was found misses being stable by 0.31 eV where it comes nearest: it has 4 P at 2.38 to 2.53 Å, where Mg had 4 P at 2.54 Å, and lies 0.5 Å off the site.", "These energies put the crystal 4 meV per atom above its competing phases of other formulas, which is within the functional's error, so it is taken as level with them, which narrows the chemical potentials' range or fixes them.", "At a charge of +2 the defect can capture an electron from the conduction-band bottom, which frees 1.08 eV. The atoms then move, by 2.8 amu^½ Å in mass-weighted distance, and give 0.28 eV to phonons, so the emission peaks at 0.80 eV. Of that relaxation, 0.04 eV is the correction for the cell's size, mostly for the ions' polarisation beyond it. The motion and its forces are only those within the cell. By the forces that set off that motion, the phonons' mean energy is 28 meV, and so the Huang–Rhys factor is 10.0. That makes the band 0.21 eV wide at half its height in the cold, and 0.29 eV at 300 K. The two states' parabolas cross 0.58 eV up, which is the classical barrier to capture without light. Any error in HSE06's gap passes into these energies. Stiff modes rule the phonons' mean energy, so the Huang–Rhys factor is a lower bound. In our tests in GaN, this method's emission peaks were 0.15 to 0.9 eV too low.", "With the Fermi level less than 0.38 eV above the valence-band top its energy is below zero, so it would form until it had pushed the Fermi level back.", "At a charge of −1, where it isn't stable, the last carriers may be the band's own, which only so small a cell holds near the defect. Only the nearest neighbours are listed, so longer bonds may be left out."]}, "run_times": {"this_property": ["Our DFT code, r²SCAN single point (8 atoms, 75 k-points): 6 s on 4 vCPUs (AMD EPYC).", "Our DFT code, HSE06 single point with band energies (8 atoms, 75 k-points, bands at 2 k-points): 31 s on 16 vCPUs (AMD EPYC).", "Our DFT code, r²SCAN single point with band energies (8 atoms, 5×5×5 k-mesh, bands at 4 k-points): 6 s on 4 vCPUs (AMD EPYC).", "Our DFT code, r²SCAN DFPT Γ-point phonons, permittivity and Born charges with their ground state (8 atoms, 5×5×5 k-mesh, further k-points of its own for the field's response): 55 s on 4 vCPUs (AMD EPYC 9R45).", "pydefect, finite-size charge corrections, 19 runs: 2 to 3 s each on 4 vCPUs, summing to 42 s.", "Its runs, timed or not, include those on the perfect crystal, and any on an element, but not those behind its hull of competing phases."]}}